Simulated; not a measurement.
{"formula": "Rb4TeSe", "space_group": "P4/mmm", "property": "band gap", "method": {"name": "HSE06, without phonons or spin–orbit coupling, but for the values that name the coupling", "program": "dft", "known_error": "In our tests on 150 semiconductors to which it gave 1 to 4 eV, HSE06 missed the measured gap by 0.3 eV on average, and was up to about 1 eV too narrow in ionic ones."}, "notes": ["The change that spin–orbit coupling makes to the gap is from HSE06 made self-consistent with it.", "In our tests on 16 gaps under 4 eV, HSE06 with the coupling was 0.2 eV narrower than measured on average, and it can be 1 eV narrower in an ionic crystal."], "structure": {"cell": {"a": 5.806, "c": 8.261}, "sites": [["Rb", "4i", 0, 0.5, 0.2628], ["Te", "1a", 0, 0, 0], ["Se", "1d", 0.5, 0.5, 0.5]], "relaxed_in": "r²SCAN+rVV10", "starting_structure": "a calculated one from the Open Quantum Materials Database"}, "values": {"band_gap_eV": 2.67, "gap_type": "direct", "valence_top_at": "Γ", "conduction_bottom_at": "Γ", "least_direct_gap_eV": 2.67, "band_gap_with_spin_orbit_eV": 2.48, "least_direct_gap_with_spin_orbit_eV": 2.48}, "ground_state": {"method": "r²SCAN+rVV10", "program": "dft", "energy_above_hull_meV_per_atom": 13, "band_gap_eV": 2.11, "band_gap_with_spin_orbit_eV": 1.97, "magnetic_order": "none"}, "run_times": {"this_property": ["HSE06 single point, 2 runs (6 atoms): 5 s (32 k-points) and 5 s (18 k-points) on 16 vCPUs (AMD EPYC).", "HSE06+SOC single point (6 atoms, 18 k-points): 14 s on 16 vCPUs (AMD EPYC).", "Together these used 6.4 vCPU-minutes."]}}